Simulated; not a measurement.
{"formula": "Ag14ZnSn", "space_group": "Amm2", "property": "electric field gradients and quadrupole couplings", "method": {"name": "r²SCAN", "program": "dft", "known_error": "In our tests on 74 crystals, 83 quadrupole couplings of various elements lay typically 10% from the measured ones, and within 25% four times in five, though small ones can be far off."}, "notes": ["The gradients are for atoms at rest. Vzz is the tensor's principal value of largest size. A coupling is the size of eQVzz/h, for the isotope's tabulated quadrupole moment Q (Stone, IAEA, INDC(NDS)-0833, 2021). A site's number counts its element's sites in the structure's order.", "Spin–orbit coupling is left out, which can move the gradients at and beside Sn. In our tests it moved some heavy elements' by next to nothing, and Bi's in Bi₂Se₃ by over half.", "The remaining notes are on the crystal's structure and ground state.", "r²SCAN puts grey tin, the reference for Sn, about 0.1 eV per atom too far below white tin, the metal (against the real difference in Mehl et al., arXiv:2010.07168). So a metal's formation energy can be about 0.1 eV too high for each Sn atom, as our fit to measured intermetallics also finds, with a wide scatter. That changes its energy above the hull only where elemental Sn is a competing phase."], "caution": "Some of these results are doubtful; see the notes after them.", "structure": {"cell": {"a": 9.511, "b": 5.833, "c": 10.087}, "sites": [["Ag", "2a", 0, 0, 0], ["Ag", "2a", 0, 0, 0.5005], ["Ag", "4c", 0.2448, 0, 0.1665], ["Ag", "4c", 0.2513, 0, 0.6687], ["Ag", "4d", 0, 0.2487, 0.7505], ["Ag", "4e", 0.5, 0.2488, 0.0837], ["Ag", "8f", 0.2487, 0.2461, 0.9177], ["Zn", "2b", 0.5, 0, 0.8329], ["Sn", "2b", 0.5, 0, 0.3336]], "relaxed_in": "r²SCAN", "starting_structure": "a calculated one from the Alexandria database"}, "values": {"sites": {"Ag1": {"Vzz_1e21_V_per_m2": null}, "Ag2": {"Vzz_1e21_V_per_m2": null}, "Ag3": {"Vzz_1e21_V_per_m2": null}, "Ag4": {"Vzz_1e21_V_per_m2": null}, "Ag5": {"Vzz_1e21_V_per_m2": null}, "Ag6": {"Vzz_1e21_V_per_m2": 1.28, "asymmetry": 0.64}, "Ag7": {"Vzz_1e21_V_per_m2": null}, "Zn": {"Vzz_1e21_V_per_m2": -0.89, "asymmetry": 0.43, "Vzz_axis": "along c", "isotope": "67Zn", "quadrupole_coupling_size_MHz": 2.63, "highest_NQR_line_MHz": 0.763}, "Sn": {"Vzz_1e21_V_per_m2": null}}}, "ground_state": {"method": "r²SCAN", "program": "dft", "energy_above_hull_meV_per_atom": 21, "magnetic_order": "none"}, "notes_on_the_results": {"notes": ["In 10²¹ V/m², Vzz comes out as −0.89 (asymmetry 0.66) at Ag1, −0.12 (asymmetry 0.96) at Ag2, −0.82 (asymmetry 0.49) at Ag3, −0.47 (asymmetry 0.24) at Ag4, −0.46 (asymmetry 0.26) at Ag5, +0.96 (asymmetry 0.86) at Ag7 and −1.37 (asymmetry 0.84) at Sn. That isn't given as a value, since it changes much with the k-points.", "At Ag6, a coarser mesh of k-points may change the gradient by up to a quarter, or by 0.04 × 10²¹ V/m² where it is small.", "Where the asymmetry is near 1, Vzz's sign and axis say little."]}, "run_times": {"this_property": ["r²SCAN single point with electric field gradients, 2 runs (16 atoms): 43 s (336 k-points) and 76 s (847 k-points) on 16 vCPUs (Intel Xeon)."]}}